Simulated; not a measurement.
{"formula": "Ti6VRh5", "space_group": "Cmmm", "property": "orbital make-up of the electronic states", "method": {"name": "r²SCAN, with Löwdin's projections of the states", "program": "our DFT code", "known_error": "In our tests on 61 crystals, our DFT code and VASP agreed within 0.05 eV on a centre and 1 point on a share nine times in ten, but another choice of orbitals often changes a share by 10 to 60% of itself, and typically moves a centre by 0.1 eV, or by 0.3 for an early metal's d and 0.7 for a metal's p."}, "notes": ["Our DFT code projects the states on free atoms' orbitals, made orthogonal by Löwdin's method, and our own script averages over energy, so counts and shares are approximate.", "A shell's centre is the mean energy of the middle 80% of its filled states, over all its element's atoms, and its marks are the means around their 10% and 90% points. Its count includes its share of the bonds, so a formally empty shell has one too.", "Energies are from the Fermi level, and states are counted down to −12 eV, or −17 for Ti 3d and V 3d. A shell may have gaps between its marks, so its centre is a mean and needn't be a level. Weight in a distant band can pull a mark far out, and the centre too.", "Densities of states are of both spins, and are converged to about 5%, except beside narrow peaks and in dips. Those at the Fermi level are averaged over about 0.1 eV, so beside a steep edge they take in its tail.", "The rest of the states lies in shells that aren't named, such as most elements' outer s, or in no orbital, as between the atoms. Most metals' empty p shells aren't projected on, so their neighbours' counts and shares take in part of that weight."], "structure": {"cell": {"a": 4.318, "b": 12.947, "c": 6.277}, "sites": [["Ti", "4k", 0, 0, 0.2448], ["Ti", "8n", 0, 0.3362, 0.2465], ["V", "2b", 0.5, 0, 0], ["Rh", "2c", 0.5, 0, 0.5], ["Rh", "4i", 0, 0.1686, 0], ["Rh", "4j", 0, 0.1672, 0.5]], "relaxed_in": "r²SCAN", "starting_structure": "a calculated one from the Alexandria database"}, "values": {"filled_shells": {"Ti 3d": {"electrons_per_atom": 2.8, "centre_eV": -2.54, "lower_mark_eV": -4.8, "upper_mark_eV": -0.5}, "V 3d": {"electrons_per_atom": 4.2, "centre_eV": -1.18, "lower_mark_eV": -3.5, "upper_mark_eV": -0.5}, "Rh 4d": {"electrons_per_atom": 8.3, "centre_eV": -3.69, "lower_mark_eV": -5.0, "upper_mark_eV": -2.1}}, "states_at_the_fermi_level_per_eV_per_atom": 0.71, "mean_states_per_eV_per_atom_in_ranges_from_the_fermi_level": {"−1.5 to 0 eV": 0.71, "−0.3 to 0 eV": 0.49, "0 to 0.3 eV": 1.04, "0 to 1.5 eV": 1.56}, "shares_at_the_fermi_level_percent": {"Ti 3d": 51, "Rh 4d": 30, "V 3d": 6, "the rest": 12}, "states_at_the_fermi_level_per_eV_per_atom_of_its_element": {"Ti 3d": 0.73, "V 3d": 0.51, "Rh 4d": 0.52}}, "ground_state": {"method": "r²SCAN", "program": "our DFT code", "energy_above_hull_meV_per_atom": 0, "magnetic_order": "none"}, "notes_on_the_results": {"notes": ["Within 1.5 eV of the Fermi level the density of states, per eV and atom and averaged over about 0.1 eV, is highest (1.94) at +0.90 eV. Within 1.5 eV of the Fermi level it is lowest (0.38) at −0.25 eV."]}, "run_times": {"this_property": ["Our DFT code, r²SCAN single point with density of states (12 atoms, 486 k-points, 2,816-point k-mesh for the density of states): 46 s on 16 vCPUs (AMD EPYC)."]}}